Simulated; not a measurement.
{"molecule": "ZrF2(OH)", "what": "The cross section and rate for the ionisation of difluoro(hydroxo)zirconium by electrons, with its polarisability, in the gas", "formula": "HF2OZr", "ligands": {"OH": "hydroxo"}, "about": "Each species is calculated as one molecule in vacuum, in its lowest form found. Molecules are chosen to fill series, and some have never been made.", "series": ["The ions of MF2(OH), in the gas", "The ions of Zr(OH)X2, in the gas", "The ions of ZrF2X, in the gas", "The ions of ZrFₙ(OH), in the gas", "The ions of ZrF₃₋ₙ(OH)ₙ, in the gas", "The ions of ZrF2(OH)ₙ, in the gas"], "method": {"structure": "The lowest form found of the neutral, a doublet, from starts that the learned potential OrbMol-v2 proposed. It was relaxed in ωB97X-D3(BJ), in PySCF.", "cross_section": "The binary-encounter-Bethe (BEB) model of Kim and Rudd (Phys. Rev. A 50, 3954), a formula with no fitted constant, on the binding and kinetic energies of Hartree–Fock orbitals from PySCF 2.15.1. Those are in def2-TZVP. The level with the largest share (100%) of the orbital that ωB97X-D3(BJ)'s ion lacks is moved to ωB97M-V's vertical ionisation energy, as is any that lies above that, and the others keep Hartree–Fock's energies, which are often too deep. The rates depend strongly on those levels, so they're rougher than the peak. It's the total over all the ions that a collision gives, but leaves out excitation followed by autoionisation. Orbitals of like energies are listed together. Atoms beyond Ne have that basis uncontracted, and SBKJC core potentials, after Huo and Kim (Chem. Phys. Lett. 319, 576). Ionisation from those cores is left out.", "on_G₀W₀'s_levels": "The same sum, on ωB97X-D3(BJ)'s orbitals in that basis, with their binding energies from PySCF's G₀W₀ (density-fitted, by analytic continuation), and with no level moved. Each estimates a band of the photoelectron spectrum, without spin–orbit coupling, though beyond about 20 eV a real band often breaks up into satellites. Levels that DFT puts deeper than 40 eV only keep DFT's energies, and are marked so. A level's make-up is Löwdin's, in the free atoms' orbitals. Each spin has levels of its own, which only roughly stand for the ion's multiplets.", "dipole_and_polarisability": "ωB97M-V without its VV10 term, in PySCF, with all electrons in x2c-TZVPPall and diffuse functions. The polarisability is the electronic part alone, from the dipole in small static fields."}, "checks_against_measurements": ["On 1 measured peak cross section of a transition metal's compound, BEB on Hartree–Fock's levels is off by 0.30 Å² (2.0%), but that is too few to judge. BEB on G₀W₀'s levels is off by 9.7%.", "The rates, and the cross sections away from the peak, aren't checked.", "On 23 measured first photoelectron bands of transition metals' compounds (mostly closed shells), G₀W₀ is off by a mean of 0.25 eV (2.6%) and at most 0.7 eV, which passes the limit of 5% that was set beforehand. Their deeper levels aren't checked.", "On 16 measured polarisabilities (of hydrides, halides, three metallocenes and OsO4), ωB97M-V is off by a mean of 0.31 Å³ (3.6%), which passes the limit of 6% that was set beforehand, as do its trends. It had no case like this one, so this counts as unchecked."], "vertical_ionisation_energy_eV": {"ωB97M-V": 7.56, "PBE0-D3(BJ)": 7.63, "r²SCAN-D4": 7.58, "B2GP-PLYP-D3(BJ)": 7.59, "CCSD(T)": 7.6}, "Hartree–Fock_orbitals_[binding_eV,kinetic_eV,electrons]": [[8.3, 29.6, 1, "moved to the ionisation energy"], [14.1, 57.7, 4], [16.5, 81.3, 6], [16.8, 78.3, 2], [17.5, 79.6, 4], [19.1, 56.3, 2], [35.0, 73.8, 2], [39.0, 85.4, 2], [40.5, 90.5, 2], [41.0, 42.1, 1], [42.8, 40.5, 1], [44.0, 60.2, 3], [44.7, 61.4, 1], [69.6, 27.7, 2], [559.5, 794.4, 2], [714.3, 1013.4, 4]], "BEB_cross_section_Å²": {"8 eV": 0.0589, "10 eV": 0.336, "12 eV": 0.581, "15 eV": 0.931, "20 eV": 2.06, "30 eV": 4.24, "50 eV": 6.36, "70 eV": 7.23, "100 eV": 7.54, "200 eV": 6.66, "500 eV": 4.28, "1000 eV": 2.7}, "its_peak": {"eV": 100, "Å²": 7.54}, "BEB_rate_coefficient_for_Maxwellian_electrons_m³_per_s": {"kT = 2 eV": {"value": 3.4e-16, "with_the_methods'_highest_and_lowest_ionisation_energies": [3.2e-16, 3.4e-16]}, "kT = 3 eV": {"value": 1.8e-15, "with_the_methods'_highest_and_lowest_ionisation_energies": [1.7e-15, 1.8e-15]}, "kT = 5 eV": {"value": 9e-15, "with_the_methods'_highest_and_lowest_ionisation_energies": [8.8e-15, 9e-15]}, "kT = 10 eV": {"value": 4.4e-14, "with_the_methods'_highest_and_lowest_ionisation_energies": [4.4e-14, 4.4e-14]}}, "on_G₀W₀'s_levels": {"G₀W₀_levels_[binding_eV,kinetic_eV,electrons,make-up]": [[7.4, 28.6, 1, "64% Zr 4d, 33% Zr 5s"], [12.7, 59.8, 4, "87% O 2p"], [14.5, 82.5, 6, "94% F 2p"], [14.8, 78.4, 2, "90% F 2p"], [15.4, 79.0, 4, "83% F 2p"], [17.5, 57.4, 2, "66% O 2p"], [30.4, 75.2, 2, "70% O 2s"], [34.2, 101.3, 2, "76% F 2s"], [35.2, 104.1, 2, "82% F 2s"], [37.4, 41.7, 1, "100% Zr 4p"], [38.5, 42.7, 2, "92% Zr 4p"], [39.3, 46.2, 2, "82% Zr 4p"], [39.3, 49.0, 1, "77% Zr 4p"], [61.4, 27.8, 2, "98% Zr 4s", "DFT's"], [523.2, 793.8, 2, "100% O 1s", "DFT's"], [672.9, 1012.9, 4, "100% F 1s", "DFT's"]], "BEB_cross_section_Å²": {"8 eV": 0.0796, "10 eV": 0.373, "12 eV": 0.628, "15 eV": 1.21, "20 eV": 2.92, "30 eV": 5.39, "50 eV": 7.8, "70 eV": 8.7, "100 eV": 8.95, "200 eV": 7.77, "500 eV": 4.93, "1000 eV": 3.09}, "its_peak": {"eV": 94, "Å²": 8.96}, "BEB_rate_coefficient_for_Maxwellian_electrons_m³_per_s": {"kT = 2 eV": 4e-16, "kT = 3 eV": 2.2e-15, "kT = 5 eV": 1.2e-14, "kT = 10 eV": 5.7e-14}, "agreement": "Its first level, at 7.44 eV, is 2% below ωB97M-V's vertical ionisation energy. Its peak is 19% above that on Hartree–Fock's levels, and its rate at kT = 3 eV is 26% above theirs."}, "in_ωB97M-V": {"dipole_moment_D": 2.49, "mean_polarisability_Å³": 7.57}, "atoms_in_ωB97X-D3(BJ)_Å": "Zr 0.000 0.000 0.000; F 0.319 0.350 -1.864; F 0.218 1.408 1.292; O -0.531 -1.752 0.565; H -0.794 -2.625 0.845", "run_times": ["ωB97X-D3(BJ) relaxations of a neutral species, with its vibrations, and its single points in four functionals and with spin–orbit coupling, and its ions at that structure, its Hartree–Fock orbitals and its dipole in small fields, in PySCF (5 atoms): 529 s on 4 vCPUs (AMD EPYC).", "ωB97X-D3(BJ) single points of a neutral and its cation, with the neutral's Hartree–Fock orbitals and G0W0 levels, in PySCF (5 atoms): 45 s on 4 vCPUs (Intel Xeon)."]}